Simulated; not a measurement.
{"formula": "In2SiTe", "space_group": "I-42d", "property": "Pockels effect", "method": {"name": "r²SCAN perturbation theory for χ⁽²⁾, the Raman tensors and the Born charges, and r²SCAN+rVV10 finite displacements for the vibrations at Γ, in a clamped cell at 0 K and at low optical frequency", "program": "The DFT code, with our own scripts for combining those by Veithen, Gonze and Ghosez's formula", "known_error": "In our tests on three crystals whose gaps in r²SCAN are under 1.5 eV, CdSe's r was 0.9 times the measured one, GaAs's 1.4 times, and CuCl's had the wrong sign."}, "notes": ["r is in Voigt's notation, with x, y and z along a, b and c. Symmetry gives the entries that aren't listed, and all change sign in the inverted crystal.", "Each largest value is over all polarisations of the light and directions of the field. The field's sense, which isn't given, is the one that makes r positive, and its parts' signs follow that.", "A field E changes the refractive index n by −n³rE/2.", "The values leave out spin–orbit coupling.", "The remaining notes are on the crystal's structure and ground state.", "Without spin–orbit coupling, a narrow gap in r²SCAN+rVV10 of a compound of Sb, Te, Hg or Tl can be too wide as well as too narrow.", "With spin–orbit coupling a gap in r²SCAN+rVV10 is usually too narrow, so it needn't be nearer the real one than the gap without."], "values": {"largest_r_pm_per_V": 6.3, "largest_n3r_pm_per_V": 257, "largest_n3r_over_the_permittivity_along_the_field_pm_per_V": 17.1, "of_the_largest_r": {"light_polarised": "at θ = 55° from z and φ = 45° from x", "field": "at θ = 54° from z and φ = 45° from x", "electrons_part_pm_per_V": 6.37, "ions_part_pm_per_V": -0.07, "clamped_permittivity_along_the_field": 15.0, "vibrations_that_give_most": [{"frequency_cm-1": 303, "part_pm_per_V": -0.2, "kinetic_energy": "92% on Si"}, {"frequency_cm-1": 127, "part_pm_per_V": 0.19, "kinetic_energy": "53% on Te and 47% on In"}, {"frequency_cm-1": 135, "part_pm_per_V": 0.16, "kinetic_energy": "66% on Te and 33% on In"}]}, "r_pm_per_V": {"r63": 5.53, "r41": 5.42}, "electrons_parts_pm_per_V": {"r63": 5.49, "r41": 5.53}, "ions_parts_pm_per_V": {"r63": 0.03, "r41": -0.11}, "refractive_indices_for_light_polarised": {"across c": 3.444, "along c": 3.433}}, "structure": {"cell": {"a": 6.312, "c": 12.643}, "sites": [["In", "8d", 0.2011, 0.25, 0.125], ["Si", "4a", 0, 0, 0], ["Te", "4b", 0, 0, 0.5]], "relaxed_in": "r²SCAN+rVV10", "starting_structure": "a calculated one from the Alexandria database"}, "ground_state": {"method": "r²SCAN+rVV10", "program": "dft", "energy_above_hull_meV_per_atom": 81, "magnetic_order": "none"}, "notes_on_the_results": {"notes": ["The electrons' response keeps r²SCAN's own gap, which is about 0.9 eV on its k-mesh, though a mesh can miss the band edges. The cell is clamped, as above its acoustic resonances, so the part that a piezoelectric strain adds is left out.", "The product n³r is largest for about the same light and field as r.", "The ratio of n³r to the clamped permittivity along the field is largest for about the same light and field as r."]}, "run_times": {"this_property": ["r²SCAN DFPT Raman tensors and χ⁽²⁾ with their ground state (8 atoms, 4×4×4 k-mesh, 7×7×7 k-mesh for the density and further k-points of its own for the field's response): 9.2 min on 16 vCPUs (AMD EPYC).", "r²SCAN+rVV10 finite-difference Γ-point phonons with their ground state (8 atoms, 5×5×5 k-mesh): 45 s on 16 vCPUs (AMD EPYC).", "r²SCAN DFPT permittivity and Born charges with their ground state (8 atoms, 5×5×5 k-mesh, 7×7×7 k-mesh for the density and further k-points of its own for the field's response): 91 s on 16 vCPUs (AMD EPYC).", "Together these used 3.1 vCPU-hours."]}}